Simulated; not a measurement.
{"property": "capture of carriers at a defect's level", "host": "zinc-blende InP", "formula": "InP", "space_group": "F-43m", "defect": "P on a site of In", "symbol": "P_In", "level": "(+2/+1)", "series": ["Capture at the levels of P_In in zinc-blende InP", "Capture at the (+2/+1) level of P_In in zinc-blende InP, alone and with a neighbouring defect", "Capture at the (+2/+1) level of defects on a site of In in zinc-blende InP", "Capture at the (+2/+1) level of P on a cation's site, in several hosts"], "method": "Every value is calculated by DFT, and not measured, in our plane-wave PAW DFT code. Each is under its method's name: the screened hybrid HSE06; DD-r²SCAN, which is r²SCAN with a share of 1/ε∞ = 0.103 of unscreened exact exchange; the middle-range hybrid HISS; or plain r²SCAN, whose gap is too narrow. The cell has 216 sites, on r²SCAN's lattice, with one mean-value k-point and smooth cutoffs centred on 300 eV (HSE06 and HISS) and 360 eV (DD-r²SCAN and r²SCAN). Each charge's start came from a search of many sites, shapes and spins in r²SCAN and HSE06, on an earlier build. HSE06 relaxed those starts. To find two states that a downhill path joins, one charge's structure is then given the other charge and relaxed. Each method relaxed both states at those spins, and followed each along the line through the minima, with closed shells kept unpolarised. Lower electronic states were searched for at both minima's structures, and not at the other points. The points take a looser SCF tolerance than the default, which moved a test's energy by under 0.2 meV. Where the carrier leaves its orbital on the defect, the difference of the two curves is extended as a straight line. Levels have Kumagai and Oba's correction (Phys. Rev. B 89, 195205), and count from that method's own band edges. The ions beyond the cell are added, as a second vibration that a point charge displaces, to the relaxation energies, Huang–Rhys factors, light, barriers and cross-sections. Cross-sections follow Alkauskas, Yan and Van de Walle (Phys. Rev. B 90, 075202), on each method's anharmonic curves. All take HSE06's electron–phonon coupling with the bands within 26 meV of the edge, uncorrected for the cell's charge, and a point charge's Sommerfeld factor at HSE06's harmonic mean mass. That analysis is by our own code. There is no spin–orbit coupling, dispersion term, vibrational entropy or narrowing of the gap by vibrations.", "lab_check": {"result": "This kind missed most of the marks that were set before it was compared with measurements. Only its levels passed. The figures are HSE06's, mostly for Si, Ge and GaN, and no gate oxide or silicon nitride was checked.", "levels": "Passed in HSE06 and DD-r²SCAN, and missed in the other two. 55 of 57 were found, and missed by 0.13 eV on average (10% of the gap), and by up to 0.67. DD-r²SCAN's missed by 0.13, HISS's by 0.18 and r²SCAN's by 0.28. Differences within a host missed by 0.14 eV, which is 90% of their mean size, though those over 0.2 eV had the right sign in 93% of pairs. The only three in oxides (Ga₂O₃ and ZnO) were all about 0.4 eV too shallow (34 to 71% of their depth). HSE06's gaps of GaN and AlN are 8% too narrow, and the other hybrids' 5 to 16% too wide. Oxides' gaps may be further off.", "relaxation_energies": "Missed. 20 were too large by 0.17 eV on average (53% of the measured mean), as an offset and not a factor, and the other hybrids' were larger still. In GaN about 0.07 eV of that comes from how the measured ones are defined. Changes within a host were good to 28%, and those over 0.1 eV had the right sign in 96% of pairs. Ten phonon energies were 37% too low, largely as they leave out the ions beyond the cell.", "light": "Missed. All 16 energies were too low, by 0.45 eV on average (17%; DD-r²SCAN's missed by 12% and HISS's by 11%) and by up to 1.3 in ZnO, though changes over 0.2 eV within a host all had the right sign. Ten widths in GaN were within 11% on average, but their order was unreliable.", "cross_sections": "Missed badly. 30 of 44 got a value. The 16 that release under three times their relaxation energy were off by a median factor of 10, and by up to 10⁵. The other 14 were off by a median factor of about 6,000, and by up to 10¹⁰ or more, nearly all too low, as were all 7 at attractive centres.", "barriers": "Missed. The cross-sections' own had a value for only 11, which missed by 0.02 eV on average, or as much as their size. Of the 16 classical barriers on the curves, 8 were under 0.1 eV, and the rest were 0.12 to 2.3 eV. So a high barrier or a small cross-section here doesn't show that the real capture is slow."}, "known_error": "A random sample, of 69 levels of 25 defects, was repeated in HSE06 in a cell about twice as large, at one k-point. In gaps over 2 eV the levels moved by 0.3% of the gap on average, the relaxation energies by 1.5% of their mean and the barriers by 5% of theirs. In narrower gaps those were 1.3%, 7% and 27%, the last mostly in a few cases. Cross-sections typically moved under twofold, but at worst by over 10⁵ (in Ge). By the later, fuller set of those repeats, about one in nine distances between the minima, and one in seven Huang–Rhys factors, moved by 10% or more. Searching 26 crossings in all coordinates changed their barriers by about 20% of their mean, and lowered 5 by over 0.1 eV. In a small cell, VASP's HSE06 repeated 172 sums of the two relaxation energies to 0.3% of their mean in the wider gaps, and to 0.5% in the narrower. In one more it ended in another electronic state, and was 55% higher. A barrier that rests on an extended curve is rough. Searching 61 defects again, with three times the random moves, found a lower state at 7 of their 183 stable charges (4%).", "definitions": "Q is the mass-weighted distance along the straight line from the higher charge's minimum (x = 0) to the lower's (x = 1). A charge's relaxation energy is its energy at the other's structure above its own minimum. Its phonon energy is from the cell's curvature along Q about that minimum, and its Huang–Rhys factor counts the phonons in its relaxation. A barrier on the curves is the least classical energy at which the two states meet, with the carrier at its band's edge. Tunnelling or a crossing off the line can make a real activation energy far lower, and a repulsive centre's field adds to it. Marcus's is (released − λ)²/4λ, for the mean relaxation energy λ, where the two are within twofold. A capture is inverted if it releases more than the final charge's relaxation energy. Light's energies are vertical ones, between the level and that band's edge. They're given where they lie in the gap and both charges keep the carrier on the defect, and don't show that it glows. A width is at half height, for a Gaussian. It takes one vibration along the line for all those in the cell, and so is narrower than they would give wherever soft and stiff ones both take part. A cross-section is for direct capture by many phonons alone, into one final structure, and is the coefficient over √(3kT/m), with the density-of-states mass. It leaves out capture through excited or hydrogen-like states, other vibrations, Auger capture and light, so a real one can be far larger. The carrier is taken to be in its band, though many oxides trap holes by themselves. A host's atom between the sites, with an empty site beside it, has sometimes just swung aside by about 1 Å, with its bonds whole. A small v is a vacancy.", "notes_with_values_in_HSE06_unless_they_name_another_method": ["Some of these results are doubtful; see the notes after them."], "band_gap_eV": {"HSE06": 1.35, "DD-r²SCAN": 1.48, "HISS": 1.73, "r²SCAN": 1.03}, "level_above_valence_band_eV": {"HSE06": 0.99, "DD-r²SCAN": 0.95, "HISS": 1.16, "r²SCAN": 0.69}, "distance_between_the_minima_u½Å": {"HSE06": 3.73, "DD-r²SCAN": 3.87, "HISS": 4.26, "r²SCAN": 3.35}, "longest_move_of_an_atom_Å": {"HSE06": 0.28, "DD-r²SCAN": 0.31, "HISS": 0.37, "r²SCAN": 0.25}, "part_of_each_relaxation_energy_from_ions_beyond_the_cell_eV": 0.03, "states": [{"charge": 2, "net_spin_μB": 0, "structure_in_HSE06": "One P lies on a 4-fold site of In, with 4 P at 2.26 Å.", "relaxation_energy_eV": {"HSE06": 0.53, "DD-r²SCAN": 0.56, "HISS": 0.75, "r²SCAN": 0.43}, "phonon_energy_meV": {"HSE06": 21, "DD-r²SCAN": 22, "HISS": 24, "r²SCAN": 21}, "Huang_Rhys_factor": {"HSE06": 25.0, "DD-r²SCAN": 25.0, "HISS": 31.0, "r²SCAN": 20.0}}, {"charge": 1, "net_spin_μB": 1, "structure_in_HSE06": "One P lies on a 4-fold site of In, with 4 P at 2.27 to 2.64 Å.", "relaxation_energy_eV": {"HSE06": 0.27, "DD-r²SCAN": 0.3, "HISS": 0.38, "r²SCAN": 0.24}, "phonon_energy_meV": {"HSE06": 13, "DD-r²SCAN": 14, "HISS": 14, "r²SCAN": 13}, "Huang_Rhys_factor": {"HSE06": 19.0, "DD-r²SCAN": 20.0, "HISS": 25.0, "r²SCAN": 16.0}}], "electron_capture": {"reaction": "P_In(+2) + e⁻ → P_In(+1)", "centre": "attractive", "energy_released_eV": {"HSE06": 0.36, "DD-r²SCAN": 0.53, "HISS": 0.57, "r²SCAN": 0.34}, "barrier_rests_on_an_extended_curve_in": "HSE06, DD-r²SCAN, HISS and r²SCAN", "barrier_on_the_curves_eV": {"HSE06": 0.02, "DD-r²SCAN": 0.13, "HISS": 0.1, "r²SCAN": 0.02}, "Marcus's_barrier_eV": {"HSE06": 0.0, "DD-r²SCAN": 0.01, "HISS": 0.0, "r²SCAN": 0.0}, "emitted_light_eV": {"HSE06": 0.09, "DD-r²SCAN": 0.23, "HISS": 0.19, "r²SCAN": 0.1}, "its_width_at_0_K_eV": {"DD-r²SCAN": 0.13, "HISS": 0.13}, "absorbed_light_that_frees_the_carrier_eV": {"HSE06": 0.9, "DD-r²SCAN": 1.09, "HISS": 1.32, "r²SCAN": 0.77}, "doubts_on_the_cross_section": "With the coupling at P_In(+2) instead, HSE06 gives 2.6e-14 cm². A value over 5.3e-13 cm² passes what s-wave scattering allows at 300 K, so it only shows that the capture is very fast.", "direct_multiphonon_cross_section_at_300_K_cm²": {"HSE06": 2.4e-12, "DD-r²SCAN": 1.3e-13, "HISS": 3.8e-13, "r²SCAN": 1.9e-12}, "its_range_among_the_hybrids_in_decades": 1.3, "in_HSE06": {"coupling_eV_per_u½Å": 0.078, "coupling_taken_at": "P_In(+1)", "Sommerfeld_factor_at_300_K": 7.3, "coefficient_at_300_K_cm³_per_s": 0.0001, "cross_section_cm²": {"150 K": 4e-12, "450 K": 1.7e-12}, "its_activation_energy_near_300_K_eV": -0.02}}, "hole_capture": {"reaction": "P_In(+1) + h⁺ → P_In(+2)", "centre": "repulsive", "energy_released_eV": {"HSE06": 0.99, "DD-r²SCAN": 0.95, "HISS": 1.16, "r²SCAN": 0.69}, "barrier_rests_on_an_extended_curve_in": "r²SCAN", "barrier_on_the_curves_eV": {"HSE06": 0.1, "DD-r²SCAN": 0.08, "HISS": 0.07, "r²SCAN": 0.04}, "Marcus's_barrier_eV": {"HSE06": 0.21, "DD-r²SCAN": 0.16, "HISS": 0.16, "r²SCAN": 0.1}, "emitted_light_eV": {"HSE06": 0.45, "DD-r²SCAN": 0.39, "HISS": 0.41, "r²SCAN": 0.26}, "its_width_at_0_K_eV": {"HSE06": 0.23, "DD-r²SCAN": 0.22, "HISS": 0.25, "r²SCAN": 0.2}, "absorbed_light_that_frees_the_carrier_eV": {"HSE06": 1.26, "DD-r²SCAN": 1.25, "HISS": 1.54, "r²SCAN": 0.93}, "direct_multiphonon_cross_section_at_300_K_cm²": {"HSE06": 1.9e-17, "DD-r²SCAN": 3.5e-17, "HISS": 5.6e-17, "r²SCAN": 1.1e-16}, "its_range_among_the_hybrids_in_decades": 0.5, "in_HSE06": {"coupling_eV_per_u½Å": 0.0055, "coupling_taken_at": "P_In(+2)", "Sommerfeld_factor_at_300_K": 0.081, "coefficient_at_300_K_cm³_per_s": 2.7e-10, "cross_section_cm²": {"150 K": 9.7e-19, "450 K": 6.3e-17}, "its_activation_energy_near_300_K_eV": 0.09}}, "agreement_between_methods": {"the_level_lies": {"in the gap's upper half": "HSE06, DD-r²SCAN, HISS and r²SCAN"}, "the_lower_barrier_on_the_curves_is": {"the electron's": "HSE06", "the hole's": "DD-r²SCAN", "neither, within 0.05 eV or both too high": "HISS and r²SCAN"}, "the_electron's_capture_is": {"inverted": "HSE06, DD-r²SCAN, HISS and r²SCAN"}, "the_hole's_capture_is": {"inverted": "HSE06, DD-r²SCAN, HISS and r²SCAN"}, "range_of_λ_among_the_hybrids_as_percent_of_its_mean": 35}, "atoms_in_HSE06": {"orbital_that_takes_the_carrier": "By Löwdin's projections at x = 0.5 and one k-point, which can make like atoms differ, it has 22% on P5 (mostly p), 20% on P1 (mostly s), 7% on P2 (mostly p), 7% on P3 (mostly p) and 6% on P4 (mostly p), and 7% on the half of the atoms that is furthest from the defect.", "bonds_and_near_distances_that_change_most_Å_from_+2_to_+1": ["P5–P1 2.256 → 2.636", "In3–P5 2.678 → 2.558", "In4–P5 2.678 → 2.558", "In5–P5 2.677 → 2.561", "In1–P2 2.678 → 2.613", "In2–P3 2.678 → 2.612"], "columns": "atom | place at x = 0, in Å from the defect's middle | move to x = 1, in Å | moments at x = 0 and 1, in μB | Bader charges likewise", "nearest_atoms": ["P1 | 0.00 0.00 0.00 | -0.05 0.05 0.06 | 0.00 0.16 | 0.02 0.10", "P2 | -1.30 -1.30 1.30 | -0.07 0.05 0.07 | 0.00 0.06 | -0.63 -0.68", "P3 | 1.30 1.30 1.30 | -0.05 0.07 0.07 | 0.00 0.06 | -0.63 -0.68", "P4 | -1.30 1.30 -1.30 | -0.06 0.06 0.05 | 0.00 0.05 | -0.63 -0.68", "P5 | 1.30 -1.30 -1.30 | 0.16 -0.16 -0.17 | 0.00 0.33 | -0.63 -0.76", "In1 | -2.93 0.07 2.93 | -0.04 0.01 0.04 | 0.00 0.02 | 0.98 0.98", "In2 | -0.07 2.93 2.93 | -0.01 0.04 0.04 | 0.00 0.02 | 0.98 0.98", "In3 | -0.07 -2.93 -2.93 | 0.09 -0.04 -0.04 | 0.00 0.03 | 0.98 0.98", "In4 | 2.93 0.07 -2.93 | 0.03 -0.09 -0.04 | 0.00 0.03 | 0.98 0.98", "In5 | 2.93 -2.93 0.07 | 0.03 -0.03 -0.10 | 0.00 0.03 | 0.98 0.98"]}, "curves_in_HSE06": {"columns": "x | Q in u½Å | the cell's energy in eV above its own minimum, of P_In(+2) | of P_In(+1). Brackets mark a point that the curve leaves out, as one charge's electrons are changing their state there or before it, and a dash one that wasn't obtained.", "points": ["-1.31 | -4.90 | 2.674 | –", "-1.06 | -3.94 | 1.464 | (1.972)", "-0.77 | -2.87 | 0.656 | (1.126)", "-0.47 | -1.75 | 0.207 | (0.616)", "0.00 | 0.00 | 0.000 | 0.245", "0.25 | 0.93 | 0.042 | 0.143", "0.50 | 1.87 | 0.151 | 0.068", "0.75 | 2.80 | 0.310 | 0.018", "1.00 | 3.73 | 0.507 | 0.000", "1.70 | 6.36 | 1.201 | 0.159", "2.36 | 8.81 | 1.971 | 0.600", "3.08 | 11.51 | (2.890) | 1.391", "3.86 | 14.42 | – | 2.594"]}, "host_crystal": {"primitive_cell_Å": ["2.9534 -2.9534 0.0000", "-2.9534 0.0000 -2.9533", "2.9534 2.9534 0.0000"], "supercell_matrix": [[-3, -6, -3], [-3, 0, 3], [-3, 0, -3]], "nearest_image_Å": 17.7, "means_over_directions_in_r²SCAN": {"optical_permittivity": 9.74, "static_permittivity": 12.7, "mean_longitudinal_optical_phonon_meV": 42}, "masses_of_one_band_and_valley_in_HSE06": {"electron": {"density_of_states": 0.081, "harmonic_mean": 0.081}, "hole": {"density_of_states": 0.68, "harmonic_mean": 0.17}}}, "notes_on_the_results": {"notes_with_values_in_HSE06_unless_they_name_another_method": ["In this host bonds that should be equal can come out slightly unequal. "]}, "run_times": ["HSE06 relaxation and search for lower electronic states in our DFT code, 3 runs (216 atoms): 26 to 44 s each on one H100.", "HSE06 in our DFT code: both charges' relaxations, the points of both curves, and the searches for lower electronic states (216 atoms): 271 s on one H100.", "HSE06 relaxation of the perfect supercell, and band edges in the primitive cell, in our DFT code (216 atoms): 16 s on one H200.", "HSE06 electron–phonon couplings with the band edges in our DFT code (216 atoms): 210 s on one H100.", "DD-r²SCAN in our DFT code: both charges' relaxations, the points of both curves, and the searches for lower electronic states (216 atoms): 374 s on one H100.", "DD-r²SCAN relaxation of the perfect supercell, and band edges in the primitive cell, in our DFT code (216 atoms): 21 s on one H200.", "HISS in our DFT code: both charges' relaxations, the points of both curves, and the searches for lower electronic states (216 atoms): 299 s on one H100.", "HISS relaxation of the perfect supercell, and band edges in the primitive cell, in our DFT code (216 atoms): 27 s on one H200.", "r²SCAN in our DFT code: both charges' relaxations, the points of both curves, and the searches for lower electronic states (216 atoms): 1,306 s on 32 vCPUs (AMD EPYC).", "r²SCAN relaxation of the perfect supercell, and band edges in the primitive cell, in our DFT code (216 atoms): 27 s on 32 vCPUs (AMD EPYC)."]}